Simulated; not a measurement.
{"formula": "Cu2(AsO4)Cl", "space_group": "P2_1/m", "property": "altermagnetism and spin splitting", "method": {"name": "r²SCAN+U (U = 3 eV on Cu)", "program": "dft", "known_error": "Its classing of a given order agreed with a second analysis for all 137 antiferromagnets in our tests, so it is as sure as the calculated order and structure."}, "notes": ["In the calculated order, spins are opposed in all of the Cu1–Cu2 pairs at 2.98 Å and in none of the Cu1–Cu1 pairs at 3.36 Å. An element's sites are numbered as they come in the structure. The real crystal's pattern can be another.", "The remaining notes are on the crystal's structure and ground state.", "In our tests on ten oxides and oxychlorides of divalent Cu, the gap in r²SCAN with a U missed measured ones by 0.4 eV on average, and was from 1.0 too narrow to 0.4 too wide.", "r²SCAN+U can choose the wrong magnetic order, or give one to a crystal that really has none."], "values": {"is_altermagnet": false, "largest_spin_moment_within_a_sphere_μB": 0.72, "best_other_order_less_best_altermagnet_meV_per_magnetic_atom": -9.2}, "structure": {"cell": {"a": 5.211, "b": 6.719, "c": 6.409, "beta": 93.22}, "sites": [["Cu", "2a", 0, 0, 0], ["Cu", "2e", 0.3827, 0.25, 0.2427], ["As", "2e", 0.5327, 0.25, 0.7576], ["O", "2e", 0.3055, 0.25, 0.9408], ["O", "2e", 0.36, 0.25, 0.5341], ["O", "4f", 0.2721, 0.5468, 0.213], ["Cl", "2e", 0.848, 0.25, 0.2304]], "relaxed_in": "r²SCAN+U (U = 3 eV on Cu)", "starting_structure": "a calculated one from the Materials Project"}, "ground_state": {"method": "r²SCAN+U", "program": "dft", "energy_above_hull_meV_per_atom": 32, "magnetic_order": "antiferromagnetic"}, "notes_on_the_results": {"notes": ["It isn't an altermagnet, since a translation takes one spin's atoms to the other's, which makes the two spins' bands the same at every k-point. Of the orders that were searched, the best altermagnet lies 9.2 meV per Cu higher. That compares the best order of each sort on the structure and k-points of the search's rougher runs, and so leaves out what each gains by relaxing."]}}